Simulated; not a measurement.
{"step": "Rh(MeCp)(chd)* + O* → Rh(cyclo[CH2CHCHCHCHCH])(MeCp)* + OH*", "covered_by": "O*, 14 in the cell, or 7.9 a nm²", "abbreviations": {"MeCp": "methylcyclopentadienyl, C6H7", "chd": "1,3-cyclohexadiene, C6H8"}, "face": "Rh(211)", "about": "Part of a network of reactions for the thermal atomic layer deposition of Rh on itself. The slab was cut from the crystal at rev-vdW-DF2's lattice (a = 3.811 Å), and is 8.4 Å thick, with its lowest 50% of atoms held. It has (111) terraces three atoms wide, between (100) steps. In rev-vdW-DF2's tests of this slab with Cl, CO and an adatom, a finer k-mesh than the energies' moved an energy of adsorption by up to 0.02 eV (1.3%), a wider cell (where the site was the same) by 0.006 eV (0.4%), and more held layers by 0.03 eV (1.7%), where the percentages are of those energies' mean size. The clean slab has no moment in rev-vdW-DF2, but r²SCAN+rVV10 has a magnetic state that is 2 meV an atom lower, which isn't used.", "method": "Plane-wave PAW DFT in our DFT code. rev-vdW-DF2 made the structures and vibrations, from starts that learned potentials proposed, and r²SCAN+rVV10, optB88-vdW and RPBE are single points on those structures. optB88-vdW is close kin to rev-vdW-DF2, so their agreement shows little. RPBE has no dispersion, so it binds large fragments too weakly, to the slab and to each other. A star marks what is adsorbed. Energies are electronic, with no zero-point energy unless they say so. PET-MAD ran with D3 dispersion. The slab is Rh120, with its lowest 60 atoms held, in a cell of 1.78 nm² by 27.5 Å, with a dipole correction. Its k-mesh is 2×2 shifted for structures and 2×2 shifted for energies, which are extrapolated from a Gaussian smearing of 0.2 eV. Each energy had a search for lower electronic states. rev-vdW-DF2's also tested for a magnet, and the other methods have spin only where it found one. In a bond or a structure the slab's atoms are marked (s) and the layer's (l), and z is from the slab's highest atom under the layer alone. Atoms count as bonded within 1.22 times the sum of their covalent radii plus 0.1 Å, and hollows of different stacking aren't told apart. Wavenumbers are with the slab held still, so by the reduced mass the stretch of a bond to one of its atoms is too low, by up to about half where that atom is much the lighter. The layer is held still too, so the stretch of a heavy atom's bond to one of its light atoms can be several times too low. The layer's copies are spectators, and whatever the equation names is added to them. Every structure has that same count, which stay whole on the slab but are arranged anew, and its energy is taken against the layer alone, as its own search arranged it, which needn't be the lowest way. What is added can squeeze the spectators into the rest of a small cell, which can cost more than on a wide face at this coverage. Only a metal atom that is added, bare or in a complex, may bond to spectators, and not if one of its ligands is their like. Any other bond to one counts as another species, and so as another step. Whether such a layer would form, or last at a process's temperature, isn't tested here. Each reactant and product is at its lowest found, in a cell of its own with the whole layer. But Rh(MeCp)(chd)* was sought by landing the free molecule, so a lower form may lie behind a barrier. A path may pass through such a form, and the values still count from the given one.", "the_layer_alone_in_rev-vdW-DF2": {"copies_by_their_bonds": {"O to 3 Rh": 13, "O to 2 Rh": 1}}, "search": "The learned potential PET-MAD began 18 scans and 40 guesses with the bonds half made, tried tops in 112 further arrangements of the spectators, and refined the lowest. DFT tried 3 of its lowest paths, and a lower one may exist. Moves between sites, of the spectators too, are taken to be faster than the step.", "known_errors": ["Against 15 barriers of small molecules on Ru, Rh, Ir and NiAl, derived from measurements (three are those of functionals that match molecular beams, one of them RPBE), the mean absolute error was 0.41 eV (46% of the mean size) in rev-vdW-DF2, 0.50 (55%) in r²SCAN+rVV10, 0.35 (39%) in optB88-vdW and 0.16 (18%) in RPBE. On average rev-vdW-DF2 put the 7 from the gas 0.56 eV (77%) too low, the 5 splittings on the surface 0.29 eV (31%) too low and the 3 recombinations 0.28 eV (22%) too high. In rev-vdW-DF2, 29 differences between them of over 0.2 eV (0.87 on average) were 58% off, and 86% had the right sign. So rev-vdW-DF2 missed our pass mark (0.2 eV and 25%, with differences under 50% off and 85% right in sign). RPBE met it. Trends between faces are barely tested. No measured case had a halogen, a precursor or a large ligand, or was on Mo or a silicide.", "In all 26 whole reactions that were checked against tabulated enthalpies (of metal halides, carbonyls and RuO₄), all four methods put the way from the gaseous precursor to the film too far uphill, by a mean 1.6 to 1.9 eV a molecule (47% to 57% of the mean size). Their spread doesn't show this error, and how it's shared among the steps is unknown.", "That check is of clean faces. Among spectators only two values were checked, water's binding among O on Ru and CO's barrier to burning among O on Rh (with 0.44 of a layer, against the measured 0.5), and the mean absolute error was 0.18 eV (20% of the mean size) in rev-vdW-DF2, 0.33 (37%) in r²SCAN+rVV10, 0.18 (21%) in optB88-vdW and 0.27 (30%) in RPBE. These are too few for a pass.", "A lower arrangement may exist. A fragment that is no step's reactant has seldom had such a start.", "Of 161 random states and tops on covered faces, a search twice as long from another seed found one lower by over 0.1 eV for 29 (18%), by 1.12 eV at most, and only a higher one for 25. It found one for 1 of the 2 that had none.", "In 14 random cases with no spin in the narrower cells, VASP's r²SCAN+rVV10 gave the saddles' heights over their two ends within 0.008 eV of this program's on average (1.0% of their mean size), and 0.04 eV at worst."], "outcome": "The top is a saddle that was converged on DFT's forces, with a negative curvature along its mode. DFT relaxations from its two sides gave the structures before and after it. Those could stop at 0.05 eV/Å, so either may be a shelf and no true minimum.", "top_above_the_reactants_eV": {"clean": {"rev-vdW-DF2": 1.35, "r²SCAN+rVV10": 1.55, "optB88-vdW": 1.25, "RPBE": 0.77}}, "rates": {"about": "By transition-state theory, at kT/h over the highest in free energy of the top and the two sides, with no tunnelling, diffusion or count of equivalent paths. Where two fragments meet, a constant is per site, and is to be multiplied by both coverages. The adsorbate's atoms vibrate harmonically on a rigid slab, with imaginary modes and those under 50 cm⁻¹ raised to that, which understates the entropy of what is loosely bound. They leave out the layer's own vibrations and the entropy of its arrangements. The products apart have no energy here, so no rise to them is counted.", "°C": [200, 300, 400]}, "in_rev-vdW-DF2": {"apart": {"Rh(MeCp)(chd)*": "Rh to 5 Rh; C to 1 Rh (×6)", "O*": "O to 3 Rh"}, "along_the_path": {"before": {"eV_against_the_top_on_the_structures_mesh": -0.68, "parting_C24–H26_Å": 1.1, "forming_H26–O29_Å": 2.41, "bonded": "Rh to 5 Rh; C to 1 Rh (×6); O to 2 Rh"}, "top": {"eV_against_the_top_on_the_structures_mesh": 0.0, "parting_C24–H26_Å": 1.29, "forming_H26–O29_Å": 1.33, "bonded": "Rh to 5 Rh; C to 1 Rh (×5); O to 2 Rh"}, "after": {"eV_against_the_top_on_the_structures_mesh": -0.73, "parting_C24–H26_Å": 2.32, "forming_H26–O29_Å": 0.98, "bonded": "Rh to 5 Rh; C to 1 Rh (×5); O to 2 Rh"}}, "at_the_top": {"bonds_to_the_slab_Å": {"Rh1–Rh(s)": [2.56, 2.68, 2.71, 2.77, 2.79], "C6–Rh(s)": [2.12], "C7–Rh(s)": [2.15], "C11–Rh(s)": [2.21], "C13–Rh(s)": [2.31], "C15–Rh(s)": [2.28], "O29–Rh(s)": [1.96, 2.0]}, "own_bonds_Å": {"C2–C6": 1.53, "C6–C7": 1.5, "Rh1–C9": 2.11, "C7–C9": 1.48, "C9–C11": 1.48, "C6–C13": 1.51, "C11–C13": 1.42, "Rh1–C17": 2.19, "C15–C17": 1.46, "Rh1–C19": 2.18, "C17–C19": 1.41, "C19–C21": 1.51, "C21–C24": 1.52, "C24–H26": 1.29, "C15–C27": 1.42, "C24–C27": 1.42}, "bader_charge_e": -0.27, "bader_charges_e": {"Rh1": 0.23, "C2": 0.03, "C6": -0.05, "C7": -0.07, "C9": -0.07, "C11": -0.1, "C13": -0.1, "C15": -0.09, "C17": -0.07, "C19": -0.08, "C21": 0.06, "C24": -0.11, "C27": -0.03, "O29": -0.79}, "work_function_eV": {"the_layer_alone": 5.82, "with_it": 4.99}, "wavenumbers_cm-1": "1179i 81 94 113 127 133 143 163 171 176 194 241 260 263 268 294 297 318 345 364 421 442 448 531 551 555 569 624 636 702 707 746 789 806 819 836 840 867 875 905 916 936 953 958 972 979 985 999 1011 1022 1052 1080 1086 1135 1157 1166 1178 1228 1242 1252 1285 1300 1306 1309 1345 1351 1366 1393 1415 1424 1432 1434 1486 2875 2903 2946 2972 2998 2999 3008 3018 3026 3029 3047 3055 3065 3081", "to_the_nearest_spectators_Å": ["H12–O(l) 2.23", "H16–O(l) 2.38", "H14–O(l) 2.44"]}}, "notes": ["Rh(MeCp)(chd)* is bound differently on the clean face (Rh to 5 Rh; C to 1 Rh (×5)), so the two faces' values are of unlike states.", "Some of the clean face's values are from a cell of another width.", "The two faces' tops are bound in unlike ways, so their difference includes a change of path."], "doubts": ["Some of these results are doubtful; see the notes after them."], "notes_on_the_results": {"doubts": ["Rh(MeCp)(chd)* on the clean face has a ring that lies on the slab, and holds its Rh by only one carbon, so it's well on the way to splitting."]}, "run_times": ["a search for a fragment's layers with the learned potential PET-MAD (160 atoms): 5,590 s on 16 vCPUs (Intel Xeon).", "anneals by molecular dynamics, and relaxations with a learned potential, and not DFT (134 atoms): 45 s on one shared H100.", "relaxations with a learned potential, and not DFT (134 atoms): 1 s on one shared H100.", "rev-vdW-DF2 relaxation of a slab in our DFT code, 5 runs (134 atoms): 206 to 1,100 s each on 16 vCPUs (AMD EPYC, Intel Xeon).", "rev-vdW-DF2 single point on a slab in our DFT code, with a search for lower electronic states, 4 runs (134 to 163 atoms): 84 to 2,186 s each on 16 vCPUs (AMD EPYC, Intel Xeon).", "a search for a fragment's poses with the learned potential PET-MAD (148 atoms): 2,821 s on 16 vCPUs (AMD EPYC).", "a search for a step's saddles with the learned potential PET-MAD, 2 runs (149 to 163 atoms): 2,275 to 4,804 s each on 16 vCPUs (AMD EPYC, Intel Xeon).", "a search for a fragment's poses among spectators with the learned potential PET-MAD (162 atoms): 3,549 s on 16 vCPUs (Intel Xeon).", "rev-vdW-DF2 search for a saddle and its ends in our DFT code, with the learned potential PET-MAD choosing the steps (163 atoms): 3,190 s on 16 vCPUs (AMD EPYC).", "r²SCAN+rVV10 single point on a slab in our DFT code, with a search for lower electronic states, 2 runs (134 to 163 atoms): 882 to 945 s each on 16 vCPUs (Intel Xeon).", "optB88-vdW single point on a slab in our DFT code, with a search for lower electronic states, 2 runs (134 to 163 atoms): 98 to 123 s each on 16 vCPUs (AMD EPYC).", "RPBE single point on a slab in our DFT code, with a search for lower electronic states, 2 runs (134 to 163 atoms): 69 to 120 s each on 16 vCPUs (AMD EPYC).", "rev-vdW-DF2 force constants of an adsorbate by finite differences in our DFT code, 5 runs (163 atoms): 1,959 to 2,687 s each on 16 vCPUs (AMD EPYC)."]}